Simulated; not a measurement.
{"formula": "C2H8Cl3CuN", "space_group": "P-1", "property": "refractive index and optical absorption", "method": {"name": "r²SCAN+rVV10 by independent particles, moved to HSE06's gap, without excitons, local fields, phonons or spin–orbit coupling", "program": "dft", "known_error": "We have no test on magnets, and in our tests on 54 other crystals with direct gaps over 1.2 eV, it missed the refractive index measured below the gap by 3% on average."}, "notes": ["The onsets share the error of HSE06's gap. In our tests on 44 magnetic insulators of 3d metals, HSE06 missed the measured gap, mostly an edge of absorption, by 0.7 eV on average, and was usually too wide.", "Coordinates of k are in the reciprocal axes of the conventional cell.", "The remaining notes are on the crystal's structure and ground state.", "r²SCAN binds monovalent Cu in halides too weakly against divalent Cu and the metal, by 0.3 to 0.5 eV for each Cu atom in our tests against measurement. So it makes the real CuCl, CuBr and CuI unstable, and halides with less Cu too stable.", "Without a U, the gap in r²SCAN+rVV10 of a compound with moments on an open d shell can be several times too narrow.", "r²SCAN+rVV10 can choose the wrong magnetic order, or give one to a crystal that really has none."], "caution": "Some of these results are doubtful; see the notes after them.", "values": {"refractive_index_at_long_wavelengths": 1.72, "electronic_permittivity": 2.95, "refractive_index_at_589_nm": 1.76, "refractive_index_at_589_nm_by_polarisation": {"at 31° from c": 1.64, "at 5° from a": 1.8, "at 34° from b": 1.84}, "birefringence_at_long_wavelengths": 0.157, "birefringence_at_589_nm": 0.201, "abbe_number": 18, "onset_of_direct_absorption_at_1_per_μm_eV": 3.03, "onset_above_band_gap_eV": 0.24, "onset_of_direct_absorption_at_10_per_μm_eV": 3.47, "direct_absorption_at_589_nm_per_μm": 0, "efficiency_of_an_ideal_solar_cell_0.5_μm_thick_by_direct_absorption_percent": 3.6}, "structure": {"cell": {"a": 8.259, "b": 9.473, "c": 10.366, "alpha": 74.65, "beta": 69.29, "gamma": 65.58}, "sites": [["N", "2i", 0.1244, 0.4925, 0.2339], ["N", "2i", 0.2028, 0.9712, 0.6734], ["H", "2i", 0.0109, 0.6669, 0.7142], ["H", "2i", 0.0174, 0.9157, 0.6177], ["H", "2i", 0.0156, 0.587, 0.207], ["H", "2i", 0.0525, 0.883, 0.3661], ["H", "2i", 0.0662, 0.0237, 0.2137], ["H", "2i", 0.1067, 0.4889, 0.338], ["H", "2i", 0.118, 0.3556, 0.1076], ["H", "2i", 0.1964, 0.0542, 0.7241], ["H", "2i", 0.226, 0.8006, 0.8489], ["H", "2i", 0.2362, 0.2479, 0.2385], ["H", "2i", 0.2786, 0.9899, 0.5717], ["H", "2i", 0.289, 0.6326, 0.1664], ["H", "2i", 0.3021, 0.7259, 0.6878], ["H", "2i", 0.3184, 0.5178, 0.0421], ["H", "2i", 0.4124, 0.4275, 0.1872], ["H", "2i", 0.44, 0.8059, 0.7252], ["Cu", "2i", 0.3525, 0.1437, 0.9137], ["Cu", "2i", 0.4198, 0.3462, 0.5716], ["C", "2i", 0.0113, -0.0033, 0.6781], ["C", "2i", 0.117, 0.3458, 0.2148], ["C", "2i", 0.2999, 0.8137, 0.7388], ["C", "2i", 0.2989, 0.5199, 0.1511], ["Cl", "2i", 0.0681, 0.1701, 0.9185], ["Cl", "2i", 0.197, 0.3064, 0.5243], ["Cl", "2i", 0.3018, 0.4021, 0.8271], ["Cl", "2i", 0.3094, 0.6073, 0.474], ["Cl", "2i", 0.4119, 0.8817, 0.0067], ["Cl", "2i", 0.4436, 0.9146, 0.3548]], "relaxed_in": "r²SCAN+rVV10", "starting_structure": "a calculated one from the Materials Project"}, "ground_state": {"method": "r²SCAN+rVV10", "program": "dft", "energy_above_hull_meV_per_atom": 60, "magnetic_order": "ferrimagnetic", "kind_of_order_is_decided_in_this_method": false}, "notes_on_the_results": {"notes": ["Every transition is moved up by 1.70 eV, which makes the least direct gap 2.86 eV, as in HSE06. The band gap in HSE06 is 2.78 eV, and without a phonon or the flip of a spin nothing is absorbed between the two.", "The transition across r²SCAN+rVV10's least direct gap, at the zone-boundary point k = (0, 0.5, 0), is forbidden or nearly so: its Kane energy 2|p|²/m is under 0.01 eV. The first transition at that point whose mean Kane energy is 1 eV or more lies 1.86 eV higher.", "The polarisations' onsets lie close together: their spread, from where one reaches 1 per μm to where all do, is 0.05 eV.", "Up to 10 eV, the mean ε₂, smoothed by 0.1 eV, has peaks of 0.73 at 3.5 eV, 2.1 at 4.8 eV, 0.80 at 5.4 eV and 1.0 at 6.2 eV.", "Sunlight (AM1.5G) offers 3.2 mA/cm² above the band gap of 2.78 eV, of which a film 500 nm thick on a mirror, with no reflection at its front, absorbs 1.6 by direct transitions. With only the radiative loss of a perfect absorber with that gap, a film's efficiency would be 3.6%. That is as uncertain as the absorption near the edge.", "The shift exceeds the gap that it corrects, so the strength of the absorption near the edge is uncertain. Where that absorption is strong, the index is uncertain too, even at long wavelengths. In a magnet one shift for all transitions is crude, and those within an ion's own shell, which colour many such crystals, are missing. Its magnetic order, with its orbitals, has less symmetry than the given structure, and so adds to any difference between polarisations. Domains, or warmth, would average that part out. Local fields would lower the index and the absorption most for light polarised perpendicular to its chains.", "The remaining notes are on the crystal's structure and ground state.", "The magnetic order is undecided, since the lowest states are too close to rank with confidence.", "The gap depends on the order: in r²SCAN+rVV10 and on the same k-points, another state, with opposed spins and no net moment, has a gap that is 0.07 eV wider."]}, "run_times": {"this_property": ["HSE06 single point with band energies (60 atoms, 12 k-points, bands at 7 k-points, spin-polarised): 1.7 min on 32 vCPUs (Intel Xeon).", "r²SCAN+rVV10 single point with independent-particle optics (60 atoms, 72 k-points, 280 bands, k·p interpolation between the k-points, spin-polarised): 6.8 min on 16 vCPUs (AMD EPYC).", "r²SCAN+rVV10 single point with independent-particle optics (60 atoms, 72 k-points, 1 k-point for the optics, 74 empty bands, spin-polarised): 4.4 min on 16 vCPUs (AMD EPYC).", "Together these used 3.9 vCPU-hours."]}}